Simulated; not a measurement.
{"material": "amorphous SiO₂/largely crystalline HfO₂ with an oxide layer of 75% Ba and 25% Mg", "family": "dipole layers between amorphous silica and largely crystalline hafnia", "design": {"dopant": "Ba", "codopant": "Mg", "share": 25}, "added_cations_1e14_per_cm2": {"Ba": 5.44, "Mg": 1.81}, "method": "Learned potentials made this structure. NEP89 quenched the two films, and PET-MAD relaxed them, and then, with every mass set to 25 u, melted the middle of the stack at 5000 K, held it at 3200 K for 4.5 ps, cooled it to 1400 K in 9 ps and then to 100 K, and relaxed it. r²SCAN at 500 eV (PAW, Γ point, dipole correction) then relaxed it for up to 12 steps, towards 0.12 eV/Å. Atoms tagged 0 stayed where the potentials put them, and those tagged 2 moved as one body. The undoped stacks' and crystalline oxides' values were calculated beforehand in the DFT code, with the same PAW files. A threshold shift is the vacuum step of a blank, which is the same stack with a layer of HfO₂, less this stack's.", "check_against_measurements": "This method missed its check: for six elements, differences between mean shifts were 0.32 V off, where 0.25 was allowed and predicting no change gives 0.44. That supports a large change's direction, and not its size. The other quantities are unchecked. No measured shift was compared for Ba.", "limits": "There is no silicon channel, gate metal or fixed charge, and the layer was put at the interface by hand. The potentials have no explicit long-range electrostatics. PET-MAD's energies favour large dipoles more than r²SCAN's do, so it probably exaggerates differences between layers. The slab's free faces can set its gap. The melt's height is fixed by an assumed volume for each oxide, which the added thickness mostly repeats.", "note": "This is one small glass. Its step scatters from glass to glass by 0.6 to 1.2 V, depending on the layer, so only the mean of many is a prediction. A state's shares are as the DFT code divides it among the atoms, and another division would give other shares.", "zero_of_the_shifts": "The blank only adds HfO₂ to HfO₂, which should shift nothing, yet its vacuum step lies 0.26 ± 0.05 V from that of the stack with no layer, for an unknown cause. So the zero of these shifts is unsure by about that much, and those from the blank were mostly more negative than the measured ones.", "threshold_shift_of_all_cells_V": {"mean": -1.314, "standard_error": 0.082, "cells": 126, "mean_from_the_stack_with_no_layer": -1.048}, "r2SCAN": {"vacuum_step_hafnia_less_silica_eV": 0.093, "slab_gap_eV": 3.943, "highest_filled_state_shares": {"O": 0.96, "Si": 0.0, "Hf": 0.04, "Ba": 0.0, "Mg": 0.0}, "lowest_empty_state_shares": {"O": 0.71, "Si": 0.23, "Hf": 0.01, "Ba": 0.05, "Mg": 0.0}, "threshold_shift_V": -1.369, "largest_force_left_eV_per_angstrom": 0.089, "dopants": {"Ba": {"effective_coordination_number": 5.57, "oxygen_bond_angstrom": 2.708, "share_of_its_oxygens_on_Si": 0.7, "share_of_its_oxygens_on_Hf": 0.44}, "Mg": {"effective_coordination_number": 4.1, "oxygen_bond_angstrom": 2.002, "share_of_its_oxygens_on_Si": 0.5, "share_of_its_oxygens_on_Hf": 0.75}}, "Si_O_Si_bridges": 40, "oxygens_on_one_Si": 16, "O_O_bonds": 0}, "structure_from_the_learned_potentials": {"cell_angstrom": [10.5, 10.5, 29.0], "elements": "O O O O O O Si O Si Si Si O O O O O Si Si Si O O O O O O Si Si Si O O O Si O O O O Si O O O O Si O O O O Si Si O O Si Si O O Si O O O O O Si Si Si Si O O O Si O O O Si O O Hf O O Hf Hf Hf O O O Hf O O O O Hf O O O Hf O O Hf O O O O Hf O Hf O O Hf O O O O O O Hf Hf Hf O Hf Hf O O O Hf Hf O Hf O O O Hf O Hf O O O O O O O O Hf Hf O O Hf O Ba O Ba Ba Ba O O O O Mg Ba Ba Mg O O", "tags": "0100011001001011101011011001110111101000011011110111000011000001101010102222111211211221221221212221112212222111221111111222111212112121212222111111111111111111", "positions_angstrom": [[2.609, 7.785, 8.136], [9.409, 6.235, 11.709], [5.663, 5.964, 8.353], [4.306, 8.141, 6.188], [8.296, 1.01, 6.025], [7.208, 6.382, 12.534], [7.581, 0.478, 14.455], [8.242, 5.737, 7.348], [5.286, 4.387, 8.287], [2.927, 3.995, 16.124], [10.488, 8.053, 6.302], [6.395, 3.799, 7.278], [3.222, 2.926, 11.218], [2.153, 3.563, 5.568], [5.342, 3.772, 9.766], [2.358, 2.118, 8.962], [4.403, 4.054, 11.068], [8.825, 5.439, 5.862], [1.262, 8.151, 9.002], [3.838, 4.085, 7.625], [4.524, 1.074, 9.957], [1.423, 7.16, 10.293], [0.274, 1.742, 5.858], [2.811, 4.002, 17.765], [5.432, 8.09, 15.289], [6.728, 1.001, 6.355], [0.624, 3.317, 6.102], [3.848, 8.481, 15.341], [7.666, 6.857, 9.697], [9.239, 0.204, 10.736], [6.477, 1.127, 7.983], [5.644, 0.306, 9.111], [3.877, 5.34, 15.994], [6.668, 10.292, 10.268], [9.425, 6.82, 14.299], [6.797, 8.0, 7.372], [1.09, 3.152, 9.105], [1.538, 8.068, 5.784], [9.853, 0.628, 8.052], [2.889, 5.972, 6.113], [6.051, 10.086, 5.931], [1.939, 5.693, 10.905], [0.132, 2.085, 9.938], [4.785, 4.361, 5.208], [2.375, 0.586, 11.456], [3.602, 5.482, 10.784], [3.005, 1.527, 10.358], [10.349, 0.484, 9.576], [9.567, 6.902, 5.564], [1.248, 4.473, 10.032], [7.85, 10.146, 11.355], [8.048, 7.019, 11.247], [9.976, 4.324, 5.532], [4.895, 9.647, 8.253], [7.15, 6.618, 8.165], [6.222, 2.207, 5.371], [7.397, 0.339, 12.779], [0.901, 9.685, 9.552], [7.487, 4.775, 5.099], [0.604, 3.731, 7.656], [3.409, 4.463, 6.091], [5.507, 8.925, 6.934], [6.265, 3.812, 5.657], [8.72, 5.867, 13.249], [3.142, 8.076, 13.967], [0.049, 7.833, 7.954], [6.224, 1.147, 15.089], [2.859, 7.511, 6.553], [8.166, 8.591, 11.61], [9.984, 9.557, 5.953], [7.839, 9.54, 15.175], [9.77, 0.587, 6.446], [8.9, 3.634, 21.887], [1.907, 8.885, 21.894], [7.15, 10.298, 22.372], [3.65, 1.239, 23.901], [0.091, 4.684, 20.27], [4.431, 1.124, 16.735], [1.924, 3.954, 19.655], [5.402, 2.386, 23.475], [7.292, 4.868, 20.295], [7.236, 7.74, 19.836], [3.655, 8.93, 23.852], [2.049, 0.734, 19.568], [8.693, 4.341, 13.694], [1.903, 6.163, 22.084], [7.153, 6.489, 23.896], [10.213, 7.523, 19.472], [7.152, 5.048, 22.371], [1.902, 3.635, 21.89], [8.651, 4.78, 18.122], [5.405, 3.632, 21.888], [3.651, 10.298, 22.376], [5.683, 10.054, 17.845], [8.902, 8.882, 21.89], [6.805, 8.594, 16.685], [0.153, 6.489, 23.899], [5.4, 0.911, 22.087], [7.152, 1.24, 23.897], [7.922, 7.044, 17.005], [7.137, 6.089, 18.678], [3.766, 7.525, 19.752], [8.901, 2.386, 23.472], [3.653, 3.68, 23.846], [5.543, 7.448, 17.998], [1.904, 7.634, 23.476], [1.902, 0.912, 22.086], [0.151, 1.24, 23.899], [3.654, 6.487, 23.897], [1.897, 6.14, 18.73], [8.698, 2.087, 18.115], [3.732, 4.857, 20.264], [0.152, 10.299, 22.375], [3.652, 5.048, 22.37], [8.972, 8.98, 19.781], [8.404, 9.787, 17.899], [5.193, 3.387, 19.764], [3.822, 6.167, 17.979], [3.711, 10.118, 15.512], [3.797, 10.193, 20.279], [5.641, 2.186, 17.958], [5.403, 7.635, 23.472], [1.902, 2.385, 23.474], [0.151, 8.931, 23.85], [5.292, 8.818, 19.717], [3.427, 2.348, 19.875], [5.496, 4.901, 18.336], [8.902, 0.91, 22.084], [1.696, 7.792, 19.928], [5.4, 8.883, 21.888], [7.168, 0.98, 18.682], [7.105, 10.191, 20.246], [5.403, 6.16, 22.082], [7.051, 2.403, 20.083], [7.149, 8.931, 23.847], [3.795, 2.667, 15.586], [7.152, 3.682, 23.848], [1.763, 9.284, 18.736], [0.149, 3.682, 23.846], [0.152, 5.05, 22.372], [8.903, 7.635, 23.475], [8.903, 6.162, 22.085], [0.07, 10.228, 20.314], [8.91, 3.523, 19.672], [1.527, 4.102, 15.36], [0.014, 6.593, 16.744], [5.186, 3.888, 12.432], [7.689, 3.461, 16.013], [0.525, 3.352, 13.192], [4.445, 1.342, 13.155], [1.615, 5.624, 12.452], [2.728, 0.858, 17.649], [0.484, 9.243, 15.819], [3.131, 7.856, 16.683], [9.481, 10.313, 16.219], [0.744, 8.321, 13.192], [4.669, 6.062, 13.585], [2.037, 9.599, 16.859], [8.896, 1.311, 14.899], [0.784, 2.305, 19.412]]}, "structure_after_r2SCAN": {"cell_angstrom": [10.5, 10.5, 29.0], "elements": "O O O O O O Si O Si Si Si O O O O O Si Si Si O O O O O O Si Si Si O O O Si O O O O Si O O O O Si O O O O Si Si O O Si Si O O Si O O O O O Si Si Si Si O O O Si O O O Si O O Hf O O Hf Hf Hf O O O Hf O O O O Hf O O O Hf O O Hf O O O O Hf O Hf O O Hf O O O O O O Hf Hf Hf O Hf Hf O O O Hf Hf O Hf O O O Hf O Hf O O O O O O O O Hf Hf O O Hf O Ba O Ba Ba Ba O O O O Mg Ba Ba Mg O O", "tags": "0100011001001011101011011001110111101000011011110111000011000001101010102222111211211221221221212221112212222111221111111222111212112121212222111111111111111111", "positions_angstrom": [[2.609, 7.785, 8.136], [9.718, 6.502, 11.42], [5.663, 5.964, 8.353], [4.306, 8.141, 6.188], [8.296, 1.01, 6.025], [7.654, 6.311, 12.521], [7.994, 0.779, 14.198], [8.242, 5.737, 7.348], [5.286, 4.387, 8.287], [3.466, 4.23, 15.831], [10.488, 8.053, 6.302], [6.395, 3.799, 7.278], [3.282, 2.931, 11.245], [2.153, 3.563, 5.568], [5.346, 3.731, 9.738], [2.394, 2.157, 8.968], [4.43, 4.087, 11.043], [8.825, 5.439, 5.862], [1.281, 8.153, 8.994], [3.838, 4.085, 7.625], [4.511, 1.038, 9.975], [1.527, 7.207, 10.286], [0.274, 1.742, 5.858], [3.523, 4.222, 17.467], [5.954, 8.389, 14.916], [6.728, 1.001, 6.355], [0.624, 3.317, 6.102], [4.368, 8.763, 14.982], [7.676, 6.858, 9.677], [9.368, 0.089, 10.666], [6.477, 1.127, 7.983], [5.639, 0.313, 9.102], [4.398, 5.576, 15.622], [6.717, 10.363, 10.212], [9.963, 7.179, 13.981], [6.797, 8.0, 7.372], [1.111, 3.182, 9.106], [1.538, 8.068, 5.784], [9.853, 0.628, 8.052], [2.889, 5.972, 6.113], [6.051, 10.086, 5.931], [1.972, 5.719, 10.895], [0.159, 2.096, 9.905], [4.785, 4.361, 5.208], [2.296, 0.626, 11.427], [3.635, 5.494, 10.711], [3.008, 1.555, 10.371], [10.442, 0.494, 9.537], [9.567, 6.902, 5.564], [1.295, 4.514, 9.985], [7.927, 10.187, 11.254], [8.22, 7.074, 11.176], [9.976, 4.324, 5.532], [4.895, 9.647, 8.253], [7.15, 6.618, 8.165], [6.222, 2.207, 5.371], [7.586, 0.566, 12.584], [1.012, 9.716, 9.463], [7.487, 4.775, 5.099], [0.604, 3.731, 7.656], [3.409, 4.463, 6.091], [5.507, 8.925, 6.934], [6.265, 3.812, 5.657], [9.341, 6.075, 13.042], [3.658, 8.406, 13.588], [0.049, 7.833, 7.954], [6.672, 1.434, 14.894], [2.859, 7.511, 6.553], [8.016, 8.629, 11.575], [9.984, 9.557, 5.953], [8.356, 9.852, 14.857], [9.77, 0.587, 6.446], [9.465, 3.922, 21.469], [2.472, 9.173, 21.476], [7.715, 10.586, 21.954], [4.215, 1.527, 23.483], [0.648, 4.983, 19.858], [4.936, 1.39, 16.434], [2.48, 4.227, 19.281], [5.967, 2.674, 23.057], [7.884, 5.147, 19.888], [7.803, 8.03, 19.413], [4.221, 9.218, 23.434], [2.561, 1.001, 19.2], [9.386, 4.584, 13.584], [2.468, 6.451, 21.666], [7.718, 6.777, 23.478], [10.759, 7.8, 19.032], [7.717, 5.336, 21.953], [2.468, 3.923, 21.472], [9.226, 5.017, 17.716], [5.97, 3.92, 21.47], [4.216, 10.586, 21.958], [6.208, 10.319, 17.476], [9.467, 9.17, 21.472], [7.35, 8.833, 16.328], [0.719, 6.777, 23.481], [5.966, 1.199, 21.669], [7.718, 1.528, 23.479], [8.451, 7.261, 16.572], [7.721, 6.355, 18.295], [4.303, 7.798, 19.348], [9.466, 2.674, 23.054], [4.218, 3.968, 23.428], [6.092, 7.703, 17.624], [2.469, 7.922, 23.058], [2.468, 1.2, 21.668], [0.717, 1.528, 23.481], [4.219, 6.775, 23.479], [2.452, 6.369, 18.333], [9.246, 2.308, 17.653], [4.32, 5.161, 19.83], [0.717, 10.587, 21.957], [4.218, 5.336, 21.953], [9.528, 9.254, 19.377], [8.924, 10.034, 17.51], [5.737, 3.658, 19.364], [4.399, 6.407, 17.639], [4.222, 10.395, 15.18], [4.353, 10.471, 19.857], [6.16, 2.462, 17.607], [5.968, 7.923, 23.054], [2.467, 2.673, 23.056], [0.716, 9.219, 23.432], [5.83, 9.098, 19.324], [3.965, 2.614, 19.537], [6.11, 5.155, 17.913], [9.467, 1.198, 21.666], [2.24, 8.028, 19.532], [5.966, 9.171, 21.47], [7.706, 1.256, 18.286], [7.669, 10.474, 19.845], [5.968, 6.448, 21.664], [7.642, 2.688, 19.665], [7.715, 9.219, 23.429], [4.252, 2.889, 15.235], [7.717, 3.97, 23.431], [2.318, 9.536, 18.367], [0.714, 3.97, 23.428], [0.717, 5.338, 21.954], [9.468, 7.923, 23.058], [9.468, 6.45, 21.667], [0.618, 10.533, 19.889], [9.521, 3.762, 19.25], [1.977, 4.353, 15.276], [0.554, 6.678, 16.342], [5.295, 3.98, 12.352], [8.034, 3.81, 15.696], [0.965, 3.216, 13.282], [4.848, 1.377, 12.968], [1.669, 5.606, 12.428], [3.211, 1.143, 17.292], [1.022, 9.772, 15.369], [3.647, 8.117, 16.302], [9.98, 10.717, 15.911], [1.197, 8.828, 12.958], [5.108, 6.328, 13.27], [2.545, 9.886, 16.495], [9.316, 1.653, 14.496], [1.296, 2.611, 18.997]]}, "run_times": ["melt and quench of 2 cells with the learned potential PET-MAD, 64 runs (160 atoms): 1,938 to 5,224 s each on 4 vCPUs (AMD EPYC, Intel Xeon).", "r²SCAN relaxation, 127 runs (160 atoms): 118 to 1,087 s each on 16 vCPUs (AMD EPYC, Intel Xeon).", "HSE06 single point, 4 runs (160 atoms): 480 to 941 s each on 16 vCPUs (AMD EPYC, Intel Xeon)."]}